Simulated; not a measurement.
{"formula": "LaAsO4", "space_group": "I4_1/a", "property": "point defect", "of": {"defect": "interstitial H"}, "method": {"name": "HSE06 supercell at one k-point, with the atoms held where r²SCAN left them after a search in PBEsol, and corrected for its size", "program": "VASP 6.6.1, with our DFT code for the band gap and the permittivities, and pydefect 0.10.1 for the correction"}, "notes": ["Charges from +1 to −1 were calculated, in a supercell of 60 atoms whose images lie 10.1 Å apart. There, at one mean-value k-point, away from Γ, VASP relaxed ten defect structures with PBEsol, and then, with r²SCAN, the best at each charge that the defect held. A relaxation stops, often at its first step in the second functional, once it is predicted to gain under 4 meV more in the first or 8 meV in the second, and that gain is counted. One that runs out of steps may have up to 50 meV left. The size correction (after Kumagai and Oba) uses a static permittivity of 12.6 to 15.5 by axis.", "Only its likeliest places were calculated, so a lower one may have been missed. Only the nearest neighbours are listed, so longer bonds may be left out.", "The remaining notes are on the crystal's structure and ground state.", "A real form can lie above another if it is made at high pressure or temperature. DFT can also misrank two forms, as r²SCAN puts rutile above anatase, and hcp Co above bcc.", "The gap in r²SCAN is typically 20 to 30% too narrow, by our tests."], "caution": "Some of these results are doubtful; see the notes after them.", "values": {"host_band_gap_eV": 6.28, "stable_charges": [1, -1], "transition_levels": [{"charges": "+1/-1", "above_valence_band_eV": 4.36, "below_conduction_band_eV": 1.92}]}, "structure": {"origin_choice": 2, "cell": {"a": 5.189, "c": 11.881}, "sites": [["La", "4a", 0, 0.25, 0.125], ["As", "4b", 0, 0.25, 0.625], ["O", "16f", 0.129, 0.0061, 0.7014]], "relaxed_in": "r²SCAN", "starting_structure": "a calculated one from the Materials Project"}, "ground_state": {"method": "r²SCAN", "program": "our DFT code", "energy_above_hull_meV_per_atom": 8, "magnetic_order": "none"}, "notes_on_the_results": {"notes": ["VASP then ran HSE06 on four of the defect's structures and on the perfect cell, with the atoms held. Those are the states that were stable in r²SCAN or might become so, and the hybrid hasn't tested any other charge. The valence-band top is the perfect cell's highest level, moved by r²SCAN's step from its k-point to the true top, and the gap of 6.3 eV is HSE06's by our DFT code.", "As the Fermi level rises through the gap, the defect's charge goes from +1 to −1. (+1/−1) lies 4.36 eV above the valence-band top and 1.92 eV below the conduction-band bottom. It takes more than one electron at once (negative U), and there the charge 0 lies 0.43 eV higher.", "Counting from the valence-band top, the study from r²SCAN's energies, in the same gap, has (+1/−1) at 4.23 eV.", "At a charge of +1, it has 1 O at 1.06 Å. At a charge of −1, it has 1 O at 0.99 Å.", "Much of the conduction-band bottom lies on La, whose 4f levels r²SCAN misplaces, so the defect's levels are less sure than usual. In r²SCAN the lowest state at a charge of −1 came from the proton's own structure, and lies 0.00 eV below the best from the other starting structures. From +1 to that state the H stays bonded to O, and one As–O bond lengthens from 1.68 to 2.10 Å.", "HSE06 often makes so wide a gap too narrow, by a few tenths of an eV or, in the widest, by over 2 eV, so levels may lie further from one edge or both than is given, and one just inside the true gap may be missed.", "The remaining notes are on the crystal's structure and ground state.", "The crystal lies 8 meV per atom above another structure of this formula, one from the Materials Project in space group P2_1/c."], "on_the_method": {"known_error": "This sort of defect wasn't checked systematically, but donors' levels deeper than 0.1 eV were 0.3 eV from measured ones on average, and anion vacancies' 0.5 eV."}}, "run_times": {"this_property": ["Our DFT code, r²SCAN single point (12 atoms, 75 k-points): 8 s on 4 vCPUs (Intel Xeon).", "Our DFT code, HSE06 single point with band energies (12 atoms, 32 k-points, bands at 4 k-points): 36 s on 16 vCPUs (Intel Xeon).", "Our DFT code, r²SCAN single point with band energies (12 atoms, 128 k-points, bands at 4 k-points): 7 s on 4 vCPUs (Intel Xeon).", "Our DFT code, r²SCAN DFPT Γ-point phonons, permittivity and Born charges with their ground state (12 atoms, 75 k-points, further k-points of its own for the field's response): 13 s on 16 vCPUs (AMD EPYC).", "pydefect, finite-size charge corrections, 14 runs: 2 to 3 s each on 4 vCPUs (AMD EPYC), summing to 34 s.", "Its runs, timed or not, include those on the perfect crystal, and the semilocal search for the defect's structures."]}}